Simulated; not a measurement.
{"formula": "LiGa2SbO6", "space_group": "C2/c", "property": "electric field gradients and quadrupole couplings", "method": {"name": "r²SCAN", "program": "dft", "known_error": "In our tests on 74 crystals, 83 quadrupole couplings of various elements lay typically 10% from the measured ones, and within 25% four times in five, though small ones can be far off."}, "notes": ["The gradients are for atoms at rest. Vzz is the tensor's principal value of largest size. A coupling is the size of eQVzz/h, for the isotope's tabulated quadrupole moment Q (Stone, IAEA, INDC(NDS)-0833, 2021). A site's number counts its element's sites in the structure's order.", "Spin–orbit coupling is left out, which can move the gradients at and beside Sb. In our tests it moved some heavy elements' by next to nothing, and Bi's in Bi₂Se₃ by over half.", "The remaining notes are on the crystal's structure and ground state.", "The gap in r²SCAN is typically 20 to 30% too narrow, by our tests."], "caution": "Some of these results are doubtful; see the notes after them.", "values": {"sites": {"Li": {"Vzz_1e21_V_per_m2": 0.033, "asymmetry": 0.46, "isotope": "7Li", "quadrupole_coupling_size_MHz": 0.032, "highest_NQR_line_MHz": 0.016}, "Ga": {"Vzz_1e21_V_per_m2": -6.71, "asymmetry": 0.85, "isotope": "69Ga", "quadrupole_coupling_size_MHz": 27.7, "highest_NQR_line_MHz": 15.4}, "Sb": {"Vzz_1e21_V_per_m2": -11.1, "asymmetry": 0.39, "Vzz_axis": "towards a neighbouring O", "isotope": "121Sb", "quadrupole_coupling_size_MHz": 145, "highest_NQR_line_MHz": 42.4}, "O1": {"Vzz_1e21_V_per_m2": 11.5, "asymmetry": 0.66, "isotope": "17O", "quadrupole_coupling_size_MHz": 7.13, "highest_NQR_line_MHz": 1.99}, "O2": {"Vzz_1e21_V_per_m2": 9.24, "asymmetry": 0.72, "isotope": "17O", "quadrupole_coupling_size_MHz": 5.72, "highest_NQR_line_MHz": 1.58}, "O3": {"Vzz_1e21_V_per_m2": -11.2, "asymmetry": 0.31, "isotope": "17O", "quadrupole_coupling_size_MHz": 6.92, "highest_NQR_line_MHz": 2.04}}}, "structure": {"cell": {"a": 9.571, "b": 8.987, "c": 5.2, "beta": 98.3}, "sites": [["Li", "4e", 0, 0.0854, 0.25], ["Ga", "8f", 0.1911, 0.4028, 0.2968], ["Sb", "4e", 0, 0.7405, 0.25], ["O", "8f", 0.109, 0.2549, 0.094], ["O", "8f", 0.1175, 0.1022, 0.627], ["O", "8f", 0.129, 0.4192, 0.6246]], "relaxed_in": "r²SCAN", "starting_structure": "a calculated one from the Alexandria database"}, "ground_state": {"method": "r²SCAN", "program": "dft", "energy_above_hull_meV_per_atom": 40, "magnetic_order": "none"}, "notes_on_the_results": {"notes": ["By Löwdin's projections, Sb's p orbital along the axis of Vzz holds 0.58 electrons, and the two across it 0.58 each on average. These counts move charge from anions to cations, so they compare only between sites with like neighbours, and to about 0.03 electron. In our tests an imbalance of under 0.2 electron followed the gradient poorly.", "Where the asymmetry is near 1, Vzz's sign and axis say little."]}, "run_times": {"this_property": ["r²SCAN single point with electric field gradients (20 atoms, 196 k-points): 10 s on 16 vCPUs (Intel Xeon).", "r²SCAN single point (20 atoms, 196 k-points): 12 s on 16 vCPUs (Intel Xeon).", "Together these used 5.9 vCPU-minutes."]}}